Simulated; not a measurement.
{"formula": "Sc3MgAl", "space_group": "Cmcm", "property": "electric field gradients and quadrupole couplings", "method": {"name": "r²SCAN", "program": "dft", "known_error": "In our tests on 74 crystals, none a known magnet or with a U, 83 quadrupole couplings lay typically 10% from the measured ones, but small ones can be far off, and in four salts with nearly degenerate d orbitals Fe's Mössbauer splittings were mostly 1.6 to 3 times too large."}, "notes": ["The gradients are for atoms at rest. Vzz is the tensor's principal value of largest size. A coupling is the size of eQVzz/h, for the isotope's tabulated quadrupole moment Q (Stone, IAEA, INDC(NDS)-0833, 2021). A site's number counts its element's sites in the structure's order.", "The gradients are those of the magnetic state, whose order, uneven filling of the orbitals or slight distortion can give a site a gradient or an asymmetry that the structure's symmetry forbids. Where it makes a site's atoms differ, the largest is given. An NQR line leaves out the hyperfine field of that order, which would split it.", "The remaining notes are on the crystal's structure and ground state.", "r²SCAN can give a metal moments that are too large, or that the real one lacks, and can choose the wrong order."], "caution": "Some of these results are doubtful; see the notes after them.", "values": {"sites": {"Sc1": {"Vzz_1e21_V_per_m2": -0.54, "asymmetry": 0.46, "isotope": "45Sc", "quadrupole_coupling_size_MHz": 2.87, "highest_NQR_line_MHz": 0.601}, "Sc2": {"Vzz_1e21_V_per_m2": 0.35, "asymmetry": 0.01, "isotope": "45Sc", "quadrupole_coupling_size_MHz": 1.84, "highest_NQR_line_MHz": 0.395}, "Sc3": {"Vzz_1e21_V_per_m2": 0.41, "asymmetry": 0.09, "isotope": "45Sc", "quadrupole_coupling_size_MHz": 2.2, "highest_NQR_line_MHz": 0.472}, "Mg": {"Vzz_1e21_V_per_m2": -0.26, "asymmetry": 0.02, "isotope": "25Mg", "quadrupole_coupling_size_MHz": 1.26, "highest_NQR_line_MHz": 0.377}, "Al": {"Vzz_1e21_V_per_m2": 0.18, "asymmetry": 0.24, "Vzz_axis": "along b", "isotope": "27Al", "quadrupole_coupling_size_MHz": 0.639, "highest_NQR_line_MHz": 0.19}}}, "structure": {"cell": {"a": 4.846, "b": 18.582, "c": 4.846}, "sites": [["Sc", "4c", 0, 0.0567, 0.25], ["Sc", "4c", 0, 0.2499, 0.25], ["Sc", "4c", 0, 0.4429, 0.25], ["Mg", "4c", 0, 0.6538, 0.25], ["Al", "4c", 0, 0.8447, 0.25]], "relaxed_in": "r²SCAN", "starting_structure": "a calculated one from the Alexandria database"}, "ground_state": {"method": "r²SCAN", "program": "dft", "energy_above_hull_meV_per_atom": 16, "magnetic_order": "ferrimagnetic"}, "notes_on_the_results": {"notes": ["By Löwdin's projections, Al's p orbital along the axis of Vzz holds 1.02 electrons, and the two across it 1.07 each on average. These counts move charge from anions to cations, so they compare only between sites with like neighbours, and to about 0.03 electron. In our tests an imbalance of under 0.2 electron followed the gradient poorly.", "At Sc1, Sc2, Sc3 and Mg, a coarser mesh of k-points may change the gradient by up to a quarter, or by 0.04 × 10²¹ V/m² where it is small."]}, "run_times": {"this_property": ["r²SCAN single point with electric field gradients, 2 runs (10 atoms, spin-polarised): 47 s (1,080 k-points) and 1.9 min (1,944 k-points) on 16 vCPUs (AMD EPYC).", "r²SCAN single point (10 atoms, 400 k-points, spin-polarised): 27 s on 16 vCPUs (AMD EPYC).", "Together these used 49 vCPU-minutes."]}}